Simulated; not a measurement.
{"formula": "CaLa2Ru", "space_group": "C2/m", "property": "Bader charges", "method": {"name": "r²SCAN, with Bader's analysis of the density", "program": "our DFT code", "known_error": "In our tests on over 100 crystals, our DFT code's and VASP's mean charges of an element differed by 0.01 e in the median, and by about 0.3 e at most, in perchlorates, where our DFT code's match a calculation with all the electrons."}, "notes": ["Sites are numbered by element in the order of the structure's list, and are given only where an element's atoms differ by 0.05 e or more.", "A Bader charge is not an oxidation state: in a salt it's usually smaller, and in an alloy it also counts how the atoms share the space.", "Our own script averages the atoms' charges, and gives any maximum of the density on a bond between two like atoms of a non-metal or metalloid to those atoms.", "Electrons between the atoms, as in an electride, count as an atom's unless the density has a maximum there."], "values": {"mean_charges_e": {"Ca": 1.06, "La": 0.6, "Ru": -2.24}, "charges_of_unlike_sites_e": {"La1": 0.76, "La2": 0.44}, "mean_basin_volumes_Å3": {"Ca": 21.6, "La": 34.7, "Ru": 37.8}}, "structure": {"cell": {"a": 12.965, "b": 3.978, "c": 10.011, "beta": 90.2}, "sites": [["Ca", "4i", 0.1462, 0, 0.4295], ["La", "4i", 0.1473, 0, 0.0832], ["La", "4i", 0.4056, 0, 0.2474], ["Ru", "4i", 0.2296, 0, 0.7834]], "relaxed_in": "r²SCAN", "starting_structure": "a calculated one from the Alexandria database"}, "ground_state": {"method": "r²SCAN", "program": "our DFT code", "energy_above_hull_meV_per_atom": 34, "magnetic_order": "none"}, "run_times": {"this_property": ["Our DFT code, r²SCAN single point with Bader charges (8 atoms, 400 k-points): 13 s on 16 vCPUs (AMD EPYC)."]}}